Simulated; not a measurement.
{"formula": "AgAlSeS", "space_group": "Cc", "property": "refractive index and optical absorption", "method": {"name": "r²SCAN by independent particles, moved to HSE06's gap, without excitons, local fields, phonons or spin–orbit coupling", "program": "dft", "known_error": "In our tests on 54 crystals with direct gaps over 1.2 eV, it missed the refractive index measured below the gap by 3% on average, while Abbe numbers were about a quarter too high, and absorption near the edge was often only half the measured."}, "notes": ["The onsets share the error of HSE06's gap. In our tests on 80 compounds of Cu or Ag, HSE06 missed the measured gap by 0.35 eV on average, and was usually too narrow.", "The remaining notes are on the crystal's structure and ground state.", "r²SCAN puts Cu's and Ag's filled d levels too high, so such a compound's gap is typically 0.6 to 1.1 eV too narrow, and can close."], "values": {"refractive_index_at_long_wavelengths": 2.35, "electronic_permittivity": 5.52, "refractive_index_at_589_nm": 2.47, "refractive_index_at_589_nm_by_polarisation": {"at 17° from c": 2.42, "along b": 2.49, "at 20° from a": 2.5}, "birefringence_at_long_wavelengths": 0.071, "birefringence_at_589_nm": 0.078, "abbe_number": null, "onset_of_direct_absorption_at_1_per_μm_eV": 2.87, "onset_above_band_gap_eV": 0.18, "onset_of_direct_absorption_at_10_per_μm_eV": 4.14, "direct_absorption_at_589_nm_per_μm": 0, "efficiency_of_an_ideal_solar_cell_0.5_μm_thick_by_direct_absorption_percent": 6.5}, "structure": {"cell": {"a": 8.291, "b": 8.303, "c": 6.678, "beta": 127.37}, "sites": [["Ag", "4a", 0, 0.1411, 0], ["Al", "4a", 0.0155, 0.3801, 0.5005], ["Se", "4a", 0.1541, 0.1401, 0.7466], ["S", "4a", 0.1167, 0.4012, 0.2538]], "relaxed_in": "r²SCAN", "starting_structure": "a calculated one, made by putting other elements into a structure from the Materials Project or the Crystallography Open Database and relaxing it with the learned potential PET-OMat"}, "ground_state": {"method": "r²SCAN", "program": "dft", "energy_above_hull_meV_per_atom": 4, "magnetic_order": "none"}, "notes_on_the_results": {"notes": ["Every transition is moved up by 0.57 eV, which makes the least direct gap 2.69 eV, as in HSE06. That is also its band gap.", "The transition across r²SCAN's least direct gap, at Γ, is allowed: its Kane energy 2|p|²/m is 2.3 eV, as a mean over polarisations.", "Some polarisation reaches 1 per μm at 2.71 eV, and at 3.05 eV all of them do, a spread of 0.34 eV.", "Up to 10 eV, the mean ε₂, smoothed, has peaks of 7.8 at 5.4 eV and 8.4 at 7.5 eV.", "The mean index rises by 0.1106 from 656 to 486 nm, for an Abbe number of 13.3, which doesn't count, since the crystal absorbs at or near those wavelengths.", "Sunlight (AM1.5G) offers 4.1 mA/cm² above the band gap of 2.69 eV, of which a film 500 nm thick on a mirror, with no reflection at its front, absorbs 3.0. With only the radiative loss of a perfect absorber with that gap, a film's efficiency would be 6.5%."]}, "run_times": {"this_property": ["HSE06 single point with band energies (8 atoms, 60 k-points, bands at 3 k-points): 33 s on 16 vCPUs (AMD EPYC).", "r²SCAN single point with independent-particle optics, 2 runs (8 atoms, 100 k-points): 9 s (1 k-point for the optics, 15 empty bands) and 2.8 min (35 empty bands) on 4 vCPUs (AMD EPYC).", "Together these used 20 vCPU-minutes."]}}